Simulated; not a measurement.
{"material": "amorphous As₄₇Ge₉Te₄₄", "nominal_atomic_percent": {"As": 47.0, "Ge": 9.0, "Te": 44.0}, "how_its_cells_were_made": "A learned potential (a NEP) cooled 6 melts of about 100 atoms (starting temperature 1200 K) at 0.7 K/ps, under 0.3 GPa, and another, PET-MAD, annealed them. VASP, in r²SCAN+rVV10 without spin, then relaxed each glass's atoms and volume at 0 K. The melts were cooled under a load, which was chosen to bring six trial glasses near their measured densities. So fast a quench leaves more disorder than a real glass has, and the composition may really crystallise or unmix.", "cell": "Number 6 of 6. One cell's values scatter about the glass's.", "atoms_in_the_cell": {"As": 48, "Ge": 9, "Te": 45}, "structure": {"method": "A learned potential's quench, last relaxed in r²SCAN+rVV10 by our DFT code.", "cubic_cell_side_angstrom": 14.603, "positions_angstrom": {"As": [[7.15, 0.64, 12.84], [11.02, 1.25, 1.92], [12.45, 13.97, 2.63], [1.78, 0.54, 12.71], [5.88, 6.77, 13.24], [5.89, 11.18, 7.17], [2.31, 10.23, 6.37], [3.82, 10.65, 2.91], [1.73, 9.03, 14.56], [5.09, 0.85, 5.02], [9.66, 6.91, 5.79], [0.37, 7.73, 1.65], [3.99, 12.02, 5.83], [12.09, 12.82, 9.95], [13.37, 2.47, 11.58], [6.75, 6.53, 7.76], [1.59, 11.47, 2.11], [3.25, 2.18, 3.92], [10.8, 5.06, 1.37], [4.82, 10.25, 11.96], [8.32, 12.25, 11.1], [3.86, 11.38, 9.94], [8.29, 8.47, 7.17], [2.82, 8.86, 4.36], [4.43, 7.81, 11.48], [7.73, 6.49, 10.08], [4.78, 3.72, 2.7], [9.65, 5.08, 9.15], [12.87, 9.05, 1.39], [13.49, 1.17, 9.5], [9.1, 1.32, 11.41], [11.35, 13.77, 4.88], [13.01, 14.58, 6.49], [1.25, 2.06, 6.64], [8.55, 5.02, 6.91], [0.06, 0.44, 2.97], [11.24, 2.41, 4.1], [2.87, 3.72, 5.91], [4.43, 1.02, 7.42], [1.25, 4.01, 10.27], [3.95, 3.17, 13.18], [6.31, 11.74, 0.26], [12.12, 0.94, 13.02], [12.21, 7.94, 12.11], [0.64, 9.47, 3.38], [11.59, 4.86, 3.73], [6.46, 14.55, 8.49], [11.79, 4.34, 11.39]], "Ge": [[7.93, 12.97, 13.44], [12.9, 6.79, 7.71], [14.48, 3.14, 8.38], [2.08, 6.73, 7.8], [8.2, 6.76, 3.81], [14.02, 1.75, 5.0], [3.87, 5.5, 14.03], [4.91, 2.26, 0.68], [10.83, 7.56, 1.08]], "Te": [[4.08, 12.77, 13.94], [2.87, 5.33, 1.86], [13.16, 5.71, 13.22], [7.76, 12.45, 5.89], [13.46, 8.15, 5.59], [10.73, 7.48, 9.15], [0.15, 7.27, 9.47], [5.17, 13.71, 10.69], [6.37, 4.77, 11.52], [12.95, 2.34, 0.51], [9.89, 7.97, 13.29], [12.15, 11.31, 4.49], [13.89, 11.09, 9.08], [13.34, 9.86, 13.56], [3.74, 8.73, 8.02], [10.74, 11.25, 11.61], [2.08, 7.11, 12.69], [1.16, 5.82, 5.46], [8.94, 1.26, 5.0], [10.2, 12.57, 0.07], [2.31, 1.57, 10.29], [11.3, 1.29, 8.0], [9.04, 12.38, 2.66], [6.71, 2.87, 5.62], [14.13, 13.83, 12.91], [3.43, 4.91, 9.09], [7.23, 9.86, 10.94], [1.49, 11.34, 11.1], [12.31, 4.29, 7.31], [6.71, 9.59, 5.15], [8.34, 4.76, 2.16], [1.23, 13.04, 4.21], [1.52, 2.77, 14.1], [7.49, 1.89, 0.5], [2.81, 13.56, 7.58], [10.15, 12.53, 8.04], [7.45, 2.26, 9.46], [3.55, 0.05, 1.35], [9.72, 3.44, 12.83], [5.67, 6.96, 4.36], [14.03, 4.04, 3.27], [4.17, 8.88, 1.01], [11.49, 10.27, 6.96], [6.43, 13.3, 2.35], [9.0, 8.83, 2.45]]}}, "density": {"method": "The volume that VASP's r²SCAN+rVV10 gave after the learned potential's quench.", "known_error": "It was about 4% under the measured density in 32 chalcogenide glasses and films.", "g_per_cm3": 5.33}, "thermal_conductivity": {"method": "Calculated by the harmonic theory of Allen and Feldman, in r²SCAN+rVV10 without spin, by our plane-wave PAW DFT code. That relaxed the cell's atoms again at its volume, to 0.003 eV/Å, and found its force constants by perturbation theory, at 300 eV and Γ. They were interpolated to 4×4×4 wavevectors. The long-ranged forces of the Born charges are left out in this cell, where the filled and empty levels at that k-point, which may be a defect's, lie within 0.5 eV, and the levels there are smeared by 0.05 eV. A mode's diffusivity sums its couplings to the others by the heat flux, and we gave that sum's delta function a Gaussian's standard deviation of 0.33 meV, which is four spacings of the lower half of the modes. The modes have Bose–Einstein statistics, and the structure is frozen at every temperature. Anharmonicity, the long free paths of sound waves, any electrons' heat and a film's interfaces are left out.", "known_error": "It usually reads low, and it failed its check on changes. For about 35 chalcogenide glasses and films at room temperature, it gave a median of about 0.75 of the measured value, and 0.6 to 1.15 for eight in ten. Most bulk selenides read about 0.7, as did Ge₂Sb₂Te₅, the best-measured film, while one laboratory's films and two Te-rich glasses mostly read high. It followed the changes among bulk Ge–Ga–Se glasses, but among like tellurides it did worse than assuming none. Other temperatures are unchecked, and many such glasses soften or crystallise below 600 K.", "at_300_k_w_per_m_k": 0.148, "along_x_y_and_z_at_300_k_w_per_m_k": [0.146, 0.151, 0.149], "by_temperature_w_per_m_k": {"100 K": 0.138, "150 K": 0.144, "200 K": 0.147, "250 K": 0.148, "300 K": 0.148, "400 K": 0.149, "500 K": 0.149, "600 K": 0.15}}, "run_times": ["r²SCAN+rVV10 relaxation, perturbation theory and Allen–Feldman sums in our DFT code (102 atoms): 1,101 s on 16 vCPUs (AMD EPYC)."]}